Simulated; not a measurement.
{"formula": "Rb3NaMn2Cl8", "space_group": "P-3m1", "property": "magnetic ground state among collinear orders", "method": {"name": "r²SCAN+U+rVV10 (U = 1.7 eV on Mn)", "program": "dft", "known_error": "On oxides and halides with a U in our tests, it told rightly whether a magnet has a net moment or is an antiferromagnet in 158 of 184, missed measured ordered moments by 0.3 μB on average, and gave an order to 10 of 11 that really have none. Its competing phases and elements may have used any of our builds. Put on one zero, their energies agreed within 0.13 meV per atom in nine of ten, but about one magnetic run in fifty ended in another state."}, "notes": ["The moments are spins alone, and a site's is that within a sphere whose radius is about 0.4 of its atom's shortest bond.", "A label such as Cl1 counts that element's sites, in the structure's order.", "In our tests on five chlorides and bromides, the gap in r²SCAN with a U was up to 1.5 eV too narrow."], "caution": "Some of these results are doubtful; see the notes after them.", "values": {"magnetic_order": "antiferromagnetic", "kind_of_order_is_decided_in_this_method": true, "net_moment_μB_per_formula_unit": 0.0, "site_moments_μB": {"Mn": [4.27, -4.27], "Cl1": [0.03, -0.03], "Cl2": [0.04, -0.04]}, "list_of_orders": [{"order": "the ground state's order (spins opposed in 2/3 of the Mn–Mn pairs at 5.51 Å and 2/3 at 6.99 Å)", "energy_meV_per_magnetic_atom": -1.2}, {"order": "spins opposed in 1/3 of the Mn–Mn pairs at 5.51 Å and 2/3 at 6.99 Å", "energy_meV_per_magnetic_atom": -1.1}, {"order": "spins opposed in 2/3 of the Mn–Mn pairs at 5.51 Å and 1/3 at 6.99 Å", "energy_meV_per_magnetic_atom": -1.0}, {"order": "spins opposed in all of the Mn–Mn pairs at 5.51 Å and all at 6.99 Å", "energy_meV_per_magnetic_atom": -1.0}, {"order": "parallel spins", "energy_meV_per_magnetic_atom": 0}]}, "structure": {"cell": {"a": 7.204, "c": 9.227}, "sites": [["Rb", "1a", 0, 0, 0], ["Rb", "2d", "1/3", "2/3", 0.3893], ["Na", "1b", 0, 0, 0.5], ["Mn", "2d", "1/3", "2/3", 0.8045], ["Cl", "2d", "1/3", "2/3", 0.0537], ["Cl", "6i", 0.1646, 0.8354, 0.6874]], "relaxed_in": "r²SCAN+U+rVV10 (U = 1.7 eV on Mn)", "starting_structure": "a calculated one from the Alexandria database"}, "ground_state": {"method": "r²SCAN+U+rVV10", "program": "dft", "energy_above_hull_meV_per_atom": 64}, "notes_on_the_results": {"notes": ["By their coarse meshes of k-points, the list's energies can be several meV off.", "Spins are opposed in 2/3 of the Mn–Mn pairs at 5.51 Å and in 2/3 at 6.99 Å. The spins form alternating (102) layers, 3.7 Å apart.", "This is the lowest state found from eight collinear starts. The list's distances and energies, per Mn, are from rougher runs with fewer k-points, on the structure relaxed from parallel spins. With the full k-points, and relaxed only where that promised a gain, this state lies 1.2 meV per Mn below parallel spins. Relaxing this order promised next to no gain, so its structure is the one to which the parallel start relaxed. The list leaves out further states, from −0.9 up."]}}